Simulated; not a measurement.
{"formula": "MgGa2SiN4", "space_group": "I-42m", "property": "refractive index and optical absorption", "method": {"name": "r²SCAN by independent particles, moved to HSE06's gap, without excitons, local fields, phonons or spin–orbit coupling", "program": "dft", "known_error": "In our tests on 54 crystals with direct gaps over 1.2 eV, it missed the refractive index measured below the gap by 3% on average, while Abbe numbers were about a quarter too high, and absorption near the edge was often only half the measured."}, "notes": ["The remaining notes are on the crystal's structure and ground state.", "The gap in r²SCAN is typically 20 to 30% too narrow, by our tests."], "structure": {"cell": {"a": 4.538, "c": 8.505}, "sites": [["Mg", "2a", 0, 0, 0], ["Ga", "4d", 0, 0.5, 0.25], ["Si", "2b", 0, 0, 0.5], ["N", "8i", 0.2212, 0.2212, 0.3793]], "relaxed_in": "r²SCAN", "starting_structure": "a calculated one from the Alexandria database"}, "values": {"refractive_index_at_long_wavelengths": 2.11, "electronic_permittivity": 4.45, "refractive_index_at_589_nm": 2.16, "refractive_index_at_589_nm_by_polarisation": {"across c": 2.15, "along c": 2.17}, "birefringence_at_long_wavelengths": 0.018, "birefringence_at_589_nm": 0.021, "abbe_number": 34, "onset_of_direct_absorption_at_1_per_μm_eV": 4.41, "onset_above_band_gap_eV": 0.22, "onset_of_direct_absorption_at_10_per_μm_eV": 5.17, "direct_absorption_at_589_nm_per_μm": 0, "efficiency_of_an_ideal_solar_cell_0.5_μm_thick_by_direct_absorption_percent": 0.0}, "ground_state": {"method": "r²SCAN", "program": "dft", "energy_above_hull_meV_per_atom": 29, "magnetic_order": "none"}, "notes_on_the_results": {"notes": ["Every transition is moved up by 0.84 eV, which makes the least direct gap 4.38 eV, as in HSE06. The band gap in HSE06 is 4.19 eV, and without phonons nothing is absorbed between the two.", "The transition across r²SCAN's least direct gap, at Γ, is allowed: its Kane energy 2|p|²/m is 3.9 eV, as a mean over polarisations (0.00 across c and 12 along c). Another strong transition lies only 0.04 eV higher, and isn't counted.", "The polarisations' onsets lie close together: their spread, from where one reaches 1 per μm to where all do, is 0.04 eV.", "Up to 11 eV, the mean ε₂, smoothed, has a peak of 7.3 at 8.3 eV.", "The onsets share the error of HSE06's gap. In our tests on crystals other than halides to which it gave 4 to 6 eV, HSE06 missed 14 measured band gaps by 0.4 eV on average, nearly always too narrow, and 28 edges of absorption by as much, either way."]}, "run_times": {"this_property": ["HSE06 single point with band energies (8 atoms, 75 k-points, bands at 3 k-points): 14 s on 16 vCPUs (Intel Xeon).", "r²SCAN single point with independent-particle optics, 2 runs (8 atoms, 200 k-points): 9 s (1 k-point for the optics, 14 empty bands) and 3.5 min (22 empty bands) on 4 vCPUs (AMD EPYC).", "Together these used 18 vCPU-minutes."]}}